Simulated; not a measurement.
{"formula": "K2Pu2SnS6", "space_group": "C2/m", "property": "electric field gradients and quadrupole couplings", "method": {"name": "r²SCAN+rVV10", "program": "dft", "known_error": "In our tests on 74 crystals, none a known magnet or with a U, 83 quadrupole couplings lay typically 10% from the measured ones, but small ones can be far off, and in four salts with nearly degenerate d orbitals Fe's Mössbauer splittings were mostly 1.6 to 3 times too large."}, "notes": ["The gradients are for atoms at rest. Vzz is the tensor's principal value of largest size. A coupling is the size of eQVzz/h, for the isotope's tabulated quadrupole moment Q (Stone, IAEA, INDC(NDS)-0833, 2021). A site's number counts its element's sites in the structure's order.", "Spin–orbit coupling is left out, which can move the gradients at and beside Pu and Sn. In our tests it moved some heavy elements' by next to nothing, and Bi's in Bi₂Se₃ by over half.", "The gradients are those of the magnetic state, whose order, uneven filling of the orbitals or slight distortion can give a site a gradient or an asymmetry that the structure's symmetry forbids. Where it makes a site's atoms differ, the largest is given. An NQR line leaves out the hyperfine field of that order, which would split it.", "The remaining notes are on the crystal's structure and ground state.", "A partly filled 5f shell has several states in r²SCAN, and a calculation can end in one that is up to 0.1 eV per atom above the lowest, with another gap and another ranking of the magnetic orders.", "r²SCAN puts the filled 5f levels of plutonium too high and the empty ones too low, so the real gap may be much wider than r²SCAN's.", "With spin–orbit coupling a gap in r²SCAN+rVV10 is usually too narrow, so it needn't be nearer the real one than the gap without.", "r²SCAN+rVV10 can choose the wrong magnetic order, or give one to a crystal that really has none."], "caution": "The crystal's structure or ground state is in some doubt; see the notes after the results.", "values": {"sites": {"K": {"Vzz_1e21_V_per_m2": -1.77, "asymmetry": 0.04, "Vzz_axis": "at 50° to its shortest bond (to S)", "isotope": "39K", "quadrupole_coupling_size_MHz": 2.58, "highest_NQR_line_MHz": 1.29}, "Pu": {"Vzz_1e21_V_per_m2": null}, "Sn": {"Vzz_1e21_V_per_m2": -4.43, "asymmetry": 0.32}, "S1": {"Vzz_1e21_V_per_m2": 9.09, "asymmetry": 0.04, "isotope": "33S", "quadrupole_coupling_size_MHz": 15.2, "highest_NQR_line_MHz": 7.63}, "S2": {"Vzz_1e21_V_per_m2": 8.26, "asymmetry": 0.1, "isotope": "33S", "quadrupole_coupling_size_MHz": 13.9, "highest_NQR_line_MHz": 6.94}}}, "structure": {"cell": {"a": 7.013, "b": 11.909, "c": 7.728, "beta": 107.59}, "sites": [["K", "4g", 0, 0.1705, 0], ["Pu", "4h", 0, 0.3333, 0.5], ["Sn", "2c", 0, 0, 0.5], ["S", "4i", 0.2396, 0, 0.3051], ["S", "8j", 0.2246, 0.1581, 0.6982]], "relaxed_in": "r²SCAN+rVV10", "starting_structure": "a calculated one from the Alexandria database"}, "ground_state": {"method": "r²SCAN+rVV10", "program": "dft", "energy_above_hull_meV_per_atom": 58, "magnetic_order": "ferromagnetic", "kind_of_order_is_decided_in_this_method": false}, "notes_on_the_results": {"notes": ["In 10²¹ V/m², Vzz comes out as +23.2 (asymmetry 0.21) at Pu. That isn't given as a value, since the f shell may be partly filled, and this calculation can't be relied on for which of its orbitals are filled.", "The remaining notes are on the crystal's structure and ground state.", "The ground state's moments on plutonium are the spins alone, without the orbital moments that spin–orbit coupling brings. The real moments on plutonium, and their order, may be quite different, or they may vanish.", "The magnetic order is undecided, since the lowest states are too close to rank with confidence."]}, "run_times": {"this_property": ["r²SCAN+rVV10 single point with electric field gradients (11 atoms, 160 k-points, spin-polarised): 52 s on 16 vCPUs (Intel Xeon)."]}}